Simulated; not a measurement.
{"formula": "NbVAl", "space_group": "Pnma", "property": "Bader charges", "method": {"name": "r²SCAN, with Bader's analysis of the density", "program": "our DFT code", "known_error": "In our tests on over 100 crystals, our DFT code's and VASP's mean charges of an element differed by 0.01 e in the median, and by about 0.3 e at most, in perchlorates, where our DFT code's match a calculation with all the electrons."}, "notes": ["A Bader charge is not an oxidation state: in a salt it's usually smaller, and in an alloy it also counts how the atoms share the space.", "Our own script averages the atoms' charges, and gives any maximum of the density on a bond between two like atoms of a non-metal or metalloid to those atoms.", "Electrons between the atoms, as in an electride, count as an atom's unless the density has a maximum there.", "The remaining notes are on the crystal's structure and ground state.", "A non-collinear magnetic order, of which none was calculated, may be lower.", "r²SCAN can give a metal moments that are too large, or that the real one lacks, and can choose the wrong order."], "values": {"mean_charges_e": {"Nb": 0.08, "V": 0.2, "Al": -0.28}, "mean_basin_volumes_Å3": {"Nb": 17.9, "V": 14.1, "Al": 15.8}}, "structure": {"cell": {"a": 5.459, "b": 4.469, "c": 7.839}, "sites": [["Nb", "4c", 0.0096, 0.25, 0.2397], ["V", "4c", 0.2065, 0.25, 0.9134], ["Al", "4c", 0.2125, 0.25, 0.5794]], "relaxed_in": "r²SCAN", "starting_structure": "a calculated one from the Open Quantum Materials Database"}, "ground_state": {"method": "r²SCAN", "program": "our DFT code", "energy_above_hull_meV_per_atom": 146, "magnetic_order": "antiferromagnetic"}, "notes_on_the_results": {"notes": ["The remaining notes are on the crystal's structure and ground state.", "Against the structure on which the magnetic orders were first compared, the lowest one's relaxation shifts atoms by up to 0.08 Å."]}, "run_times": {"this_property": ["Our DFT code, r²SCAN single point with Bader charges (12 atoms, 576 k-points, spin-polarised): 92 s on 16 vCPUs (Intel Xeon)."]}}